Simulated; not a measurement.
{"material": "amorphous SiO₂/largely crystalline HfO₂ with an oxide layer of 50% Ca and 50% Sc", "family": "dipole layers between amorphous silica and largely crystalline hafnia", "design": {"dopant": "Sc", "codopant": "Ca", "share": 50}, "added_cations_1e14_per_cm2": {"Ca": 3.63, "Sc": 3.63}, "method": "Learned potentials made this structure. NEP89 quenched the two films, and PET-MAD relaxed them, and then, with every mass set to 25 u, melted the middle of the stack at 5000 K, held it at 3200 K for 4.5 ps, cooled it to 1400 K in 9 ps and then to 100 K, and relaxed it. r²SCAN at 500 eV (PAW, Γ point, dipole correction) then relaxed it for up to 12 steps, towards 0.12 eV/Å. Atoms tagged 0 stayed where the potentials put them, and those tagged 2 moved as one body. The undoped stacks' and crystalline oxides' values were calculated beforehand in the DFT code, with the same PAW files. A threshold shift is the vacuum step of a blank, which is the same stack with a layer of HfO₂, less this stack's.", "check_against_measurements": "This method missed its check: for six elements, differences between mean shifts were 0.32 V off, where 0.25 was allowed and predicting no change gives 0.44. That supports a large change's direction, and not its size. The other quantities are unchecked. No measured shift was compared for Ca. Measured with Sc alone, in other stacks: −0.05 V for a whole film of its oxide, with fixed charge taken out (Adachi et al., ECS Transactions 11(4), 157, 2007).", "limits": "There is no silicon channel, gate metal or fixed charge, and the layer was put at the interface by hand. The potentials have no explicit long-range electrostatics. PET-MAD's energies favour large dipoles more than r²SCAN's do, so it probably exaggerates differences between layers. The slab's free faces can set its gap. The melt's height is fixed by an assumed volume for each oxide, which the added thickness mostly repeats.", "note": "This is one small glass. Its step scatters from glass to glass by 0.6 to 1.2 V, depending on the layer, so only the mean of many is a prediction. A state's shares are as the DFT code divides it among the atoms, and another division would give other shares.", "zero_of_the_shifts": "The blank only adds HfO₂ to HfO₂, which should shift nothing, yet its vacuum step lies 0.26 ± 0.05 V from that of the stack with no layer, for an unknown cause. So the zero of these shifts is unsure by about that much, and those from the blank were mostly more negative than the measured ones.", "threshold_shift_of_all_cells_V": {"mean": -0.496, "standard_error": 0.076, "cells": 128, "mean_from_the_stack_with_no_layer": -0.231}, "r2SCAN": {"vacuum_step_hafnia_less_silica_eV": -2.174, "slab_gap_eV": 3.985, "highest_filled_state_shares": {"O": 0.93, "Si": 0.04, "Hf": 0.0, "Sc": 0.03, "Ca": 0.0}, "lowest_empty_state_shares": {"O": 0.4, "Si": 0.0, "Hf": 0.6, "Sc": 0.0, "Ca": 0.0}, "threshold_shift_V": 0.654, "largest_force_left_eV_per_angstrom": 0.815, "dopants": {"Ca": {"effective_coordination_number": 5.25, "oxygen_bond_angstrom": 2.379, "share_of_its_oxygens_on_Si": 0.43, "share_of_its_oxygens_on_Hf": 0.71}, "Sc": {"effective_coordination_number": 4.81, "oxygen_bond_angstrom": 2.073, "share_of_its_oxygens_on_Si": 0.67, "share_of_its_oxygens_on_Hf": 0.48}}, "Si_O_Si_bridges": 40, "oxygens_on_one_Si": 16, "O_O_bonds": 0}, "structure_from_the_learned_potentials": {"cell_angstrom": [10.5, 10.5, 29.0], "elements": "O Si O Si O O O Si O O Si Si O O Si Si O Si O Si O O O O O O Si O O Si Si O Si O O O O O O O O O Si O Si Si Si Si O O O O O O O O Si Si O O O O Si Si O O Si O O O O Si O O Hf O Hf O O O O O O O Hf Hf O Hf O O O O O O O O O O O Hf O Hf O O O Hf Hf O Hf O Hf O O O O Hf O O O O O Hf Hf Hf O Hf O Hf O O O O O Hf Hf O Hf Hf Hf O Hf O Hf O O Sc O O O Sc Ca O Ca O O Sc Ca O Sc O O Ca", "tags": "100110101110011100010110001110011100100000011001011110001000101100111110121121111111111222122111222222212111222122212121222111112221211222211122111111111111111111", "positions_angstrom": [[5.745, 1.162, 12.208], [8.084, 5.656, 6.763], [2.458, 1.23, 7.96], [0.983, 0.02, 15.141], [5.469, 8.252, 10.412], [4.621, 7.228, 5.668], [2.433, 3.049, 10.028], [8.967, 0.831, 7.348], [3.522, 7.886, 12.138], [7.446, 9.589, 10.907], [4.726, 7.197, 11.314], [7.81, 8.662, 6.965], [7.625, 8.585, 8.598], [8.35, 7.007, 10.629], [2.214, 6.934, 12.412], [6.514, 9.136, 9.655], [8.011, 5.58, 8.392], [2.859, 3.557, 5.93], [8.404, 7.239, 6.436], [9.179, 4.76, 14.807], [5.014, 1.647, 7.406], [8.903, 6.231, 15.37], [10.13, 2.69, 12.698], [6.356, 9.006, 6.333], [0.539, 3.223, 8.128], [4.599, 8.04, 8.132], [6.153, 2.506, 11.387], [9.301, 4.612, 10.709], [4.646, 3.996, 15.861], [5.016, 5.669, 6.082], [3.93, 6.607, 8.558], [5.725, 1.128, 14.89], [1.222, 7.373, 9.426], [4.171, 6.184, 10.136], [9.648, 1.973, 6.399], [4.716, 5.544, 7.66], [0.552, 0.783, 10.91], [10.43, 6.488, 9.116], [6.643, 5.344, 5.998], [5.637, 10.237, 8.922], [2.336, 6.854, 8.316], [2.965, 3.714, 7.542], [6.07, 1.26, 8.553], [8.522, 4.641, 13.307], [6.473, 7.868, 13.466], [10.417, 3.417, 6.609], [4.815, 8.59, 6.602], [8.447, 8.398, 11.416], [9.85, 0.458, 8.642], [9.816, 9.235, 11.156], [8.11, 8.058, 12.997], [10.355, 1.23, 15.356], [1.406, 7.083, 11.007], [3.967, 4.629, 5.336], [7.546, 1.38, 7.906], [0.984, 8.976, 9.208], [6.339, 0.429, 13.525], [3.644, 0.997, 6.818], [3.87, 9.921, 6.387], [9.304, 4.615, 6.379], [5.163, 3.673, 11.8], [1.226, 3.705, 5.627], [9.03, 5.867, 9.676], [8.974, 3.713, 12.049], [8.76, 9.914, 6.56], [3.258, 1.998, 5.571], [0.101, 10.17, 9.872], [5.885, 9.37, 13.409], [5.968, 2.224, 9.807], [8.597, 3.658, 15.869], [2.827, 5.428, 12.527], [2.073, 2.758, 8.494], [10.058, 2.456, 17.937], [3.251, 9.133, 21.843], [8.494, 3.946, 18.022], [8.558, 7.813, 20.023], [1.498, 8.018, 22.128], [1.491, 7.71, 19.984], [2.333, 0.892, 15.062], [8.451, 8.86, 16.314], [5.261, 0.134, 19.421], [10.289, 4.965, 17.874], [4.939, 7.672, 20.027], [6.829, 2.629, 17.86], [5.064, 3.915, 17.798], [3.249, 6.224, 19.523], [5.117, 5.25, 19.444], [10.249, 0.106, 23.231], [8.498, 4.203, 23.657], [4.996, 4.202, 23.664], [3.067, 7.4, 17.872], [8.5, 1.397, 23.606], [1.501, 9.457, 23.655], [0.038, 9.983, 18.863], [0.287, 4.606, 14.599], [1.435, 5.124, 19.8], [10.248, 9.133, 21.842], [8.497, 9.455, 23.657], [4.998, 6.646, 23.607], [3.25, 5.353, 23.233], [10.246, 1.356, 21.646], [3.251, 0.102, 23.234], [1.496, 6.647, 23.6], [8.488, 2.59, 20.011], [1.494, 1.398, 23.603], [3.525, 1.245, 19.39], [10.266, 6.287, 19.559], [0.433, 9.96, 13.708], [6.749, 0.104, 23.233], [3.251, 3.883, 21.842], [8.497, 2.767, 22.131], [5.008, 2.659, 19.98], [6.745, 3.884, 21.844], [3.25, 1.356, 21.651], [4.999, 9.454, 23.66], [1.349, 3.735, 18.144], [6.743, 6.607, 21.651], [1.018, 9.294, 16.183], [6.746, 9.135, 21.841], [1.544, 2.217, 19.688], [10.248, 6.605, 21.647], [8.497, 8.018, 22.131], [6.747, 5.352, 23.235], [1.506, 8.696, 18.108], [6.888, 5.307, 17.572], [10.072, 1.278, 19.499], [6.149, 7.294, 14.92], [1.001, 2.749, 14.53], [1.501, 4.205, 23.657], [3.25, 6.606, 21.649], [5.002, 1.397, 23.609], [8.178, 0.316, 18.799], [8.5, 6.644, 23.601], [6.707, 6.476, 19.533], [8.744, 8.948, 18.269], [10.25, 3.881, 21.842], [4.998, 8.016, 22.132], [1.5, 2.767, 22.13], [10.25, 5.353, 23.23], [3.165, 4.66, 18.11], [6.689, 1.48, 19.555], [2.813, 10.127, 18.531], [4.998, 2.766, 22.134], [6.747, 1.358, 21.649], [10.246, 7.551, 17.976], [3.224, 3.676, 11.724], [1.511, 7.165, 13.819], [8.444, 5.264, 19.624], [6.844, 7.934, 18.111], [7.379, 7.014, 16.335], [8.064, 1.373, 15.791], [7.974, 0.574, 13.606], [4.777, 8.908, 18.161], [2.785, 3.041, 13.688], [7.749, 2.744, 11.628], [3.966, 2.144, 15.435], [10.126, 7.986, 14.705], [1.853, 3.351, 16.232], [9.826, 0.592, 12.504], [3.993, 2.074, 17.606], [5.843, 6.785, 12.417], [2.823, 5.258, 14.863]]}, "structure_after_r2SCAN": {"cell_angstrom": [10.5, 10.5, 29.0], "elements": "O Si O Si O O O Si O O Si Si O O Si Si O Si O Si O O O O O O Si O O Si Si O Si O O O O O O O O O Si O Si Si Si Si O O O O O O O O Si Si O O O O Si Si O O Si O O O O Si O O Hf O Hf O O O O O O O Hf Hf O Hf O O O O O O O O O O O Hf O Hf O O O Hf Hf O Hf O Hf O O O O Hf O O O O O Hf Hf Hf O Hf O Hf O O O O O Hf Hf O Hf Hf Hf O Hf O Hf O O Sc O O O Sc Ca O Ca O O Sc Ca O Sc O O Ca", "tags": "100110101110011100010110001110011100100000011001011110001000101100111110121121111111111222122111222222212111222122212121222111112221211222211122111111111111111111", "positions_angstrom": [[5.835, 1.616, 12.414], [8.084, 5.656, 6.763], [2.458, 1.23, 7.96], [1.471, 0.302, 14.647], [5.764, 7.823, 10.287], [4.621, 7.228, 5.668], [2.526, 3.141, 9.993], [8.967, 0.831, 7.348], [3.603, 8.276, 11.654], [7.341, 9.63, 10.885], [4.736, 7.123, 11.324], [7.81, 8.662, 6.965], [7.625, 8.585, 8.598], [8.45, 7.084, 10.678], [2.44, 7.306, 12.273], [6.476, 9.074, 9.626], [8.011, 5.58, 8.392], [2.859, 3.557, 5.93], [8.404, 7.239, 6.436], [9.505, 4.969, 14.431], [5.014, 1.647, 7.406], [9.25, 6.46, 14.956], [10.396, 2.853, 12.422], [6.356, 9.006, 6.333], [0.539, 3.223, 8.128], [4.599, 8.04, 8.132], [6.357, 2.687, 11.312], [9.376, 4.643, 10.526], [5.258, 4.266, 15.418], [5.016, 5.669, 6.082], [3.93, 6.607, 8.558], [6.085, 1.295, 14.986], [1.216, 7.379, 9.419], [4.137, 6.075, 10.09], [9.648, 1.973, 6.399], [4.716, 5.544, 7.66], [0.698, 0.829, 10.804], [10.43, 6.488, 9.116], [6.643, 5.344, 5.998], [5.637, 10.237, 8.922], [2.336, 6.854, 8.316], [2.965, 3.714, 7.542], [6.07, 1.26, 8.553], [8.667, 4.698, 13.07], [6.473, 8.211, 13.464], [10.417, 3.417, 6.609], [4.815, 8.59, 6.602], [8.424, 8.521, 11.399], [9.85, 0.458, 8.642], [9.766, 9.402, 11.11], [8.075, 8.258, 12.984], [10.786, 1.481, 14.729], [1.407, 7.111, 11.036], [3.967, 4.629, 5.336], [7.546, 1.38, 7.906], [0.984, 8.976, 9.208], [6.548, 0.684, 13.531], [3.644, 0.997, 6.818], [3.87, 9.921, 6.387], [9.304, 4.615, 6.379], [5.573, 4.054, 11.52], [1.226, 3.705, 5.627], [9.014, 5.946, 9.648], [9.147, 3.75, 11.841], [8.76, 9.914, 6.56], [3.258, 1.998, 5.571], [0.137, 10.203, 9.844], [5.904, 9.706, 13.337], [5.966, 2.184, 9.836], [9.08, 3.885, 15.566], [3.418, 5.97, 12.32], [2.073, 2.758, 8.494], [10.71, 2.753, 17.461], [3.865, 9.437, 21.374], [9.1, 4.232, 17.628], [9.193, 8.12, 19.579], [2.113, 8.323, 21.659], [2.098, 8.024, 19.522], [2.772, 1.233, 14.478], [8.968, 9.16, 15.93], [5.869, 0.458, 18.818], [10.899, 5.252, 17.438], [5.525, 8.0, 19.537], [7.367, 2.958, 17.456], [5.625, 4.24, 17.362], [3.847, 6.601, 19.026], [5.655, 5.544, 19.026], [10.864, 0.41, 22.762], [9.112, 4.507, 23.188], [5.611, 4.507, 23.195], [3.654, 7.789, 17.383], [9.115, 1.702, 23.137], [2.115, 9.761, 23.186], [0.619, 10.272, 18.522], [0.586, 4.876, 14.1], [2.08, 5.436, 19.314], [10.862, 9.437, 21.373], [9.112, 9.759, 23.188], [5.613, 6.95, 23.138], [3.864, 5.657, 22.764], [10.86, 1.66, 21.177], [3.865, 0.406, 22.765], [2.11, 6.951, 23.131], [9.108, 2.893, 19.535], [2.109, 1.703, 23.134], [4.116, 1.548, 18.97], [10.885, 6.591, 19.08], [0.848, 9.993, 13.389], [7.363, 0.408, 22.764], [3.866, 4.187, 21.373], [9.111, 3.072, 21.662], [5.619, 2.944, 19.528], [7.359, 4.188, 21.374], [3.865, 1.66, 21.182], [5.614, 9.758, 23.191], [2.009, 4.047, 17.654], [7.358, 6.911, 21.182], [1.568, 9.742, 15.852], [7.361, 9.439, 21.372], [2.146, 2.548, 19.262], [10.863, 6.91, 21.178], [9.112, 8.323, 21.662], [7.362, 5.656, 22.766], [2.108, 9.059, 17.685], [7.444, 5.622, 17.198], [10.706, 1.608, 19.031], [6.276, 7.785, 15.011], [1.445, 3.105, 13.998], [2.116, 4.509, 23.188], [3.864, 6.91, 21.18], [5.616, 1.701, 23.14], [8.789, 0.686, 18.19], [9.114, 6.948, 23.132], [7.274, 6.763, 19.094], [9.339, 9.26, 17.864], [10.864, 4.185, 21.373], [5.613, 8.32, 21.663], [2.115, 3.072, 21.66], [10.864, 5.657, 22.761], [3.746, 5.154, 17.482], [7.291, 1.767, 19.084], [3.415, 10.475, 18.06], [5.612, 3.07, 21.665], [7.362, 1.662, 21.18], [10.85, 7.864, 17.474], [3.633, 4.168, 11.281], [2.034, 7.398, 13.804], [9.057, 5.589, 19.192], [7.454, 8.26, 17.752], [7.844, 7.335, 15.98], [8.554, 1.565, 15.603], [8.179, 0.723, 13.49], [5.395, 9.245, 17.493], [3.208, 3.506, 13.207], [7.979, 2.699, 11.447], [4.357, 2.507, 15.012], [10.683, 8.172, 14.688], [2.378, 3.69, 15.711], [10.063, 0.743, 12.45], [4.339, 2.54, 17.233], [5.746, 7.039, 12.63], [3.546, 5.656, 14.636]]}, "run_times": ["melt and quench of 2 cells with the learned potential PET-MAD, 64 runs (162 atoms): 2,606 to 8,072 s each on 4 vCPUs (AMD EPYC, Intel Xeon).", "r²SCAN relaxation, 128 runs (162 atoms): 84 to 991 s each on 16 vCPUs (AMD EPYC, Intel Xeon).", "HSE06 single point, 4 runs (162 atoms): 425 to 813 s each on 16 vCPUs (AMD EPYC, Intel Xeon)."]}